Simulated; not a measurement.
{"material": "GaN with In on 33.3% of the cation sites, as a (0001) film at -1% biaxial strain", "series": ["GaN with 16 X on cation sites, in a cell of 48 formula units, as a film at -1% strain: the element X changes", "GaN with n In on cation sites, in a cell of 48 formula units, as a film at -1% strain: the number n changes", "GaN with 16 In on cation sites, in a cell of 48 formula units, as a film: the strain changes"], "method": "Plane-wave PAW DFT in our DFT code, with static nuclei, in a neutral periodic cell of 48 formula units, Ga32In16N48. Structures were searched with the learned potential PET-MAD, which also proposed the steps, and relaxed on r²SCAN+rVV10's forces at the k-point (¼, ¼, ¼). Values in r²SCAN, PBEsol and LDA are each relaxed again in that functional, on its own lattice, and HSE06's are single points on the r²SCAN+rVV10 structures. Energies, gaps and charges are taken on four k-points that include Γ, after a search for lower electronic states, which also tries spin in the main method, and in the others if the gap is narrow. A gap is between the last filled and the first empty level there, a defect's included. The smooth cutoff is centred at 570 eV, or 510 eV in HSE06. The film is a bulk cell with no surfaces, whose plane is held at this strain from the same composition's stress-free wurtzite phase (positive is tensile). Its height is free. The cations are in one fixed quasi-random arrangement. Coordinations are Hoppe's effective ones, with their weighted bond lengths. The layered structure is the wurtzite's own cell, relaxed with each column's mean buckling held at zero, so it needn't be a minimum. Two cells' levels are lined up by the mean electrostatic potential at their N atoms. There is no vibrational, surface or interface energy.", "known_errors": ["The checks against measurements give mean differences, for r²SCAN+rVV10 unless another method is named. Our marks were set beforehand. A value's is in brackets, and changes between compositions or stresses have to be within 50% of their size, with 80% going the right way.", "The lattice constant a, against AlScN and GaScN films: 0.8% off on 13 values (mark 1%); the changes are 31% off; 9 of 9 go the right way. This met our marks.", "The ratio c/a, against AlScN, AlBN, GaScN and ZnMgO films: 0.9% off on 20 values (mark 1.5%); the changes are 33% off; 12 of 12 go the right way. This met our marks.", "The HSE06 gap, against AlScN, AlBN, AlYN and ZnMgO films: 12% off on 13 values (mark 10%); the changes are 39% off; 7 of 8 go the right way. This missed our marks.", "The dopant's share past which rock salt is lower than wurtzite, against where it first appears in films: 33% off on 4 values (mark 25%). This missed our marks. It's 49% against 35 to 40% in AlScN, 37% against 58% in ZnMgO, and 19% against 30% in AlCrN.", "Other dopants weren't checked, nor the effects of vacancies or strain.", "VASP's r²SCAN+rVV10 differs by 1% on 7 energies (of 339 meV per formula unit on average).", "In undoped crystals, on 33 energies (of 350 meV per formula unit on average), the differences from the RPA are 3% for r²SCAN+rVV10, 5% for r²SCAN, 9% for PBEsol, 6% for LDA and 4% for HSE06.", "A doped cell's stress-free phases are searched twice, the second time harder. So a lower form may remain.", "Another quasi-random arrangement of the dopants changed 36 energies between phases by 5% on average, and 27 meV per formula unit at most."], "energy_over_the_wurtzite_phase_meV_per_formula_unit": {"layered hexagonal (held flat)": {"r²SCAN+rVV10": 568.5, "r²SCAN": 551.7, "PBEsol": 542.0, "LDA": 572.8, "HSE06": 563.1, "methods_agree_on_the_sign": "yes"}}, "lowest_of_these": {"r²SCAN+rVV10": "wurtzite", "r²SCAN": "wurtzite", "PBEsol": "wurtzite", "LDA": "wurtzite", "HSE06": "wurtzite"}, "changes": {"from": "GaN with In on 33.3% of the cation sites, as a (0001) film at 0% biaxial strain", "the layered hexagonal (held flat) phase's energy over the wurtzite phase's, in meV per formula unit": {"r²SCAN+rVV10": 48.7, "r²SCAN": 42.5, "PBEsol": 44.2, "LDA": 48.5, "HSE06": 43.1, "methods_agree_on_the_sign": "yes"}, "the wurtzite phase's gap, in eV": {"r²SCAN+rVV10": 0.01, "r²SCAN": 0.02, "PBEsol": 0.01, "LDA": 0.01, "HSE06": 0.03, "methods_agree_on_the_sign": "too close to tell"}, "the wurtzite phase's last filled and first empty levels, in eV": {"HSE06": [0.03, 0.05]}}, "phases": {"wurtzite": {"search": "PET-MAD relaxed 17 starts, of which 17 kept this phase, and r²SCAN+rVV10 refined 1.", "r²SCAN+rVV10": {"a_A": 3.262, "c_A": 5.382, "c_over_a": 1.65, "mean_u": 0.3745, "least_and_most_buckling_of_a_column_A": [0.54, 0.77], "volume_per_cation_site_A3": 24.8, "by_element": {"Ga": {"coordination": 4.0, "bond_A": 1.951, "bader_charge_e": 1.66}, "In": {"coordination": 4.0, "bond_A": 2.121, "bader_charge_e": 1.56}, "N": {"coordination": 3.8, "bond_A": 1.99, "bader_charge_e": -1.63}}, "mean_stress_in_the_plane_GPa": -3.8}, "r²SCAN": {"a_A": 3.271, "c_A": 5.393}, "PBEsol": {"a_A": 3.266, "c_A": 5.391}, "LDA": {"a_A": 3.235, "c_A": 5.345}, "gap_eV": {"r²SCAN+rVV10": 1.31, "r²SCAN": 1.32, "PBEsol": 0.92, "LDA": 1.09, "HSE06": 2.14}}, "layered hexagonal (held flat)": {"r²SCAN+rVV10": {"a_A": 3.262, "c_A": 5.437, "c_over_a": 1.666, "mean_u": 0.5, "least_and_most_buckling_of_a_column_A": [0.0, 0.0], "volume_per_cation_site_A3": 25.06, "by_element": {"Ga": {"coordination": 3.1, "bond_A": 1.848, "bader_charge_e": 1.66}, "In": {"coordination": 3.5, "bond_A": 2.065, "bader_charge_e": 1.62}, "N": {"coordination": 3.0, "bond_A": 1.89, "bader_charge_e": -1.65}}, "mean_stress_in_the_plane_GPa": -18.9}, "r²SCAN": {"a_A": 3.271, "c_A": 5.533}, "PBEsol": {"a_A": 3.266, "c_A": 5.484}, "LDA": {"a_A": 3.235, "c_A": 5.413}, "gap_eV": {"r²SCAN+rVV10": 1.65, "r²SCAN": 1.59, "PBEsol": 1.21, "LDA": 1.42, "HSE06": 2.47}, "last_filled_and_first_empty_levels'_shifts_from_the_wurtzite_phase_eV": {"HSE06": [-0.26, 0.08]}}}, "r²SCAN+rVV10_structure_of_the_wurtzite_phase": {"cell_A": [[9.787, 0.0, 0.0], [0.0, 11.301, 0.0], [0.0, 0.0, 10.763]], "fractional_positions": {"Ga": "0.9978 0.0084 0.9970; 0.1639 0.2467 0.9991; 0.9974 0.1615 0.2471; 0.9944 0.0065 0.4997; 0.1571 0.2508 0.5003; 0.9952 0.1679 0.7490; 0.1601 0.4135 0.7505; 0.9959 0.6720 0.2586; 0.1592 0.9239 0.2517; 0.9927 0.4977 0.5079; 0.9939 0.6668 0.7445; 0.1579 0.9201 0.7503; 0.3314 0.1671 0.2554; 0.5049 0.4117 0.2503; 0.5083 0.2497 0.4925; 0.3356 0.4961 0.0013; 0.5035 0.7459 0.9955; 0.5052 0.9198 0.2546; 0.5105 0.7520 0.5046; 0.5060 0.9138 0.7459; 0.8322 0.2473 0.9935; 0.6706 0.1628 0.2561; 0.6727 0.9990 0.4999; 0.8333 0.2481 0.5028; 0.6727 0.1632 0.7419; 0.8328 0.4144 0.7468; 0.6642 0.5001 0.9958; 0.8372 0.9210 0.2562; 0.6727 0.5007 0.5040; 0.8319 0.7516 0.5035; 0.6730 0.6688 0.7468; 0.8372 0.9196 0.7432", "In": "0.1640 0.4117 0.2501; 0.9971 0.4939 0.9938; 0.1600 0.7532 0.0028; 0.1606 0.7541 0.4993; 0.3341 0.9960 0.0058; 0.5038 0.2522 0.0078; 0.3363 0.0019 0.4958; 0.3309 0.1653 0.7453; 0.5061 0.4143 0.7490; 0.3375 0.6705 0.2457; 0.3357 0.4953 0.4984; 0.3332 0.6702 0.7542; 0.6690 0.9994 0.0005; 0.8311 0.4117 0.2536; 0.8320 0.7538 0.9984; 0.6671 0.6683 0.2533", "N": "0.9970 0.0012 0.1828; 0.1640 0.2344 0.1823; 0.9951 0.1683 0.4329; 0.1495 0.4131 0.4464; 0.9989 0.0058 0.6827; 0.1508 0.2533 0.6821; 0.9988 0.1714 0.9336; 0.1785 0.4076 0.9348; 0.9973 0.5154 0.1897; 0.1537 0.7597 0.2021; 0.9845 0.6582 0.4399; 0.1505 0.9292 0.4301; 0.9974 0.4998 0.6916; 0.1518 0.7575 0.6966; 0.9970 0.6635 0.9208; 0.1526 0.9270 0.9304; 0.3347 0.0000 0.2073; 0.5027 0.2440 0.2059; 0.3310 0.1844 0.4376; 0.5187 0.4129 0.4332; 0.3328 0.9832 0.6938; 0.5139 0.2408 0.6731; 0.3254 0.1710 0.9416; 0.4999 0.4263 0.9434; 0.3454 0.4907 0.1840; 0.5051 0.7677 0.1746; 0.3482 0.6756 0.4441; 0.5166 0.9116 0.4356; 0.3203 0.4926 0.6935; 0.5143 0.7529 0.6846; 0.3400 0.6606 0.9531; 0.5016 0.9031 0.9258; 0.6699 0.0005 0.2001; 0.8326 0.2362 0.1788; 0.6721 0.1633 0.4384; 0.8320 0.4127 0.4518; 0.6697 0.9986 0.6840; 0.8339 0.2496 0.6853; 0.6745 0.1706 0.9227; 0.8175 0.4081 0.9300; 0.6572 0.4949 0.1768; 0.8435 0.7609 0.1962; 0.6700 0.6651 0.4508; 0.8358 0.9166 0.4403; 0.6805 0.5074 0.6840; 0.8341 0.7544 0.6864; 0.6592 0.6603 0.9299; 0.8466 0.9258 0.9232"}}, "run_times": ["one phase's search with PET-MAD, and its r²SCAN+rVV10 relaxations in our DFT code (96 atoms): 181 s on 4 vCPUs (AMD EPYC).", "one phase's search with PET-MAD, and its r²SCAN+rVV10 relaxations in our DFT code (96 atoms): 119 s on 8 vCPUs (AMD EPYC).", "one phase's r²SCAN+rVV10 relaxations in our DFT code as a clamped film, with starts and steps from PET-MAD (96 atoms): 210 s on 8 vCPUs (Intel Xeon).", "one route's r²SCAN+rVV10 relaxations and elastic bands in our DFT code, with starts and steps from PET-MAD (96 atoms): 1,266 s on 8 vCPUs (AMD EPYC).", "r²SCAN+rVV10 single points in our DFT code, with a search for lower electronic states and Bader charges (96 atoms): 307 s on 8 vCPUs (AMD EPYC).", "the phases, bands and saddle relaxed again in r²SCAN, in our DFT code, with steps from PET-MAD (96 atoms): 703 s on 8 vCPUs (Intel Xeon).", "r²SCAN single points in our DFT code, with a search for lower electronic states (96 atoms): 104 s on 8 vCPUs (Intel Xeon).", "the phases, bands and saddle relaxed again in PBEsol, in our DFT code, with steps from PET-MAD (96 atoms): 357 s on 8 vCPUs (AMD EPYC).", "PBEsol single points in our DFT code, with a search for lower electronic states (96 atoms): 72 s on 8 vCPUs (Intel Xeon).", "the phases, bands and saddle relaxed again in LDA, in our DFT code, with steps from PET-MAD (96 atoms): 1,508 s on 8 vCPUs (Intel Xeon).", "LDA single points in our DFT code, with a search for lower electronic states (96 atoms): 78 s on 8 vCPUs (AMD EPYC).", "HSE06 single points in our DFT code, with a search for lower electronic states (96 atoms): 2,378 s on 16 vCPUs (AMD EPYC)."]}